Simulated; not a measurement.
{"formula": "Rb2MgZnBi2", "space_group": "Ibam", "property": "relaxed structure and formation energy", "method": {"name": "r²SCAN+rVV10", "program": "our DFT code"}, "notes": ["A learned potential took the relaxation's first steps, and DFT finished it. No distortion of lower symmetry was looked for, except any that an order of spins or orbitals brings, so the crystal may be unstable against one.", "The hull is built from a list of measured and predicted phases of these elements, in the same method. Most of those were relaxed by a learned potential and then loosely by DFT, which in a few left the potential's cell as it was.", "Without spin–orbit coupling, which lowers free atoms of Tl, Pb, Bi and Po, the cohesive energy is too high.", "The formation energy is relative to bcc Rb, hcp Mg, hcp Zn and rhombohedral Bi.", "Our list of phases has no other structure of this formula, so none was compared.", "Without spin–orbit coupling, the gap in r²SCAN+rVV10 of a compound of Pb, Bi or Po can be far wider than the real one, as it is in PbTe and Bi₂Te₃.", "With spin–orbit coupling a gap in r²SCAN+rVV10 is usually too narrow, so it needn't be nearer the real one than the gap without."], "caution": "Some of these results are doubtful; see the notes after them.", "structure": {"cell": {"a": 6.846, "b": 17.094, "c": 6.888}, "sites": [["Rb", "8j", 0.2486, 0.3269, 0], ["Mg", "4a", 0, 0, 0.25], ["Zn", "4b", 0.5, 0, 0.25], ["Bi", "8j", 0.2383, 0.5957, 0]], "relaxed_in": "r²SCAN+rVV10", "before_relaxation": {"source": "a calculated one from the Alexandria database", "space_group": "Ibam", "cell": {"a": 6.971, "b": 17.554, "c": 7.017}, "sites": [["Rb", "8j", 0.248, 0.3297, 0], ["Mg", "4a", 0, 0, 0.25], ["Zn", "4b", 0.5, 0, 0.25], ["Bi", "8j", 0.2396, 0.595, 0]]}}, "values": {"formation_energy_eV_per_atom": -0.467, "energy_above_hull_meV_per_atom": 23, "cohesive_energy_eV_per_atom": 2.18, "band_gap_eV": 0.27, "gap_is_direct": false, "least_direct_gap_eV": 0.33, "density_g_per_cm3": 5.59, "volume_Å3_per_atom": 33.59, "magnetic_order": "none", "formation_energy_with_spin_orbit_eV_per_atom": -0.45, "band_gap_with_spin_orbit_eV": 0.0, "states_at_fermi_level_with_spin_orbit_per_eV_per_atom": null, "dimensions_of_bonding": 3, "is_polar": false, "nearest_neighbours_Å": {"Zn–Bi": 2.88, "Mg–Bi": 2.98, "Rb–Bi": 3.59}, "neighbours": {"Rb": "5 Bi at 3.59 to 3.95 Å, 2 Zn at 3.82 Å, 2 Mg at 3.83 Å and 4 Rb (2 at 4.32 and 2 at 4.33 Å) [1 more Bi at 4.60 Å]", "Mg": "4 Bi at 2.98 Å, 2 Zn at 3.42 Å, 2 Mg at 3.44 Å and 4 Rb at 3.83 Å", "Zn": "4 Bi at 2.88 Å, 2 Mg at 3.42 Å, 2 Zn at 3.44 Å and 4 Rb at 3.82 Å", "Bi": "2 Zn at 2.88 Å, 2 Mg at 2.98 Å and 5 Rb at 3.59 to 3.95 Å [1 more Rb at 4.60 Å]"}, "lowest_mixture_of_other_formulas": [{"formula": "RbMgBi", "space_group": "P4/nmm", "share_of_atoms": 0.5, "formation_energy_eV_per_atom": -0.618, "structure_is_by_analogy": true}, {"formula": "RbZnBi", "space_group": "P6_3/mmc", "share_of_atoms": 0.5, "formation_energy_eV_per_atom": -0.362, "structure_is_from": "Alexandria"}], "energy_above_that_mixture_meV_per_atom": 23}, "notes_on_the_results": {"notes": ["The values with spin–orbit coupling rest on a further run, with no atom moved. All the others leave it out. In our tests on six compounds, our DFT code and VASP differed by 0.01 eV per atom on average in the coupling's effect on the formation energy. Its states at the Fermi level have no value with spin–orbit coupling, since the mesh of k-points doesn't resolve so few.", "With a gap as narrow as this crystal's, r²SCAN+rVV10 can put the wrong valley lowest, as it does in Ge.", "No moments survive from a start with parallel spins.", "The band gap is indirect, from the zone-boundary point k = (0, 1, 0) to Γ. The least direct gap lies at Γ. Here k is in the reciprocal axes of the conventional cell.", "With spin–orbit coupling it has no gap, as the valence and conduction bands overlap by at least 0.11 eV."], "on_the_method": {"known_error": "On compounds with a large volume per atom in our tests, it missed measured formation enthalpies by 0.06 eV per atom and volumes by 1.7% on average. Its competing phases and elements may have used any of our builds. Put on one zero, their energies agreed within 0.13 meV per atom in nine of ten, but about one magnetic run in fifty ended in another state."}}, "run_times": {"relaxation_and_ground_state": ["The learned potential PET-MAD, first guess at the structure, which DFT may not use (12 atoms): 13 s on 4 vCPUs (AMD EPYC).", "Our DFT code, r²SCAN+rVV10 single point, 6 runs (12 atoms): from 11 s (32 k-points, light settings) to 23 s (24 k-points, spin-polarised) on 4 vCPUs (Intel Xeon), summing to 1.7 min.", "Our DFT code, r²SCAN+rVV10 relaxation (12 atoms, 72 k-points, 5 steps): 13 s on 16 vCPUs (Intel Xeon).", "Our DFT code, r²SCAN+rVV10 single point with band energies (12 atoms, 64 k-points, bands at 59 k-points): 12 s on 16 vCPUs (AMD EPYC).", "Our DFT code, r²SCAN+rVV10 single point with band energies, 3 runs (12 atoms, 64 k-points): from 18 s (bands at 8 k-points) to 21 s (bands at 14 k-points) on 4 vCPUs (Intel Xeon), summing to 57 s.", "Our DFT code, r²SCAN+rVV10+SOC single point with band energies, 2 runs (12 atoms, 32 k-points): 19 s (bands at 9 k-points) and 88 s (with a search for the band edges over many further k-points) on 16 vCPUs (Intel Xeon).", "Our DFT code, r²SCAN+rVV10+SOC single point with density of states (12 atoms, 64 k-points, 512-point k-mesh for the density of states): 3.5 min on 16 vCPUs (Intel Xeon).", "Together these used 1.7 vCPU-hours."]}}